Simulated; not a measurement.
{"formula": "V2Fe3Si", "space_group": "P6_3/mmc", "property": "magnetic ground state among collinear orders", "method": {"name": "r²SCAN", "program": "dft", "known_error": "On metals of V to Ni other than oxides and halides in our tests, it told rightly whether a magnet has a net moment or is an antiferromagnet in 82 of 96, made strong magnets' net moments 14% too large on average, and gave moments to 13 of 22 that have no magnetic order. Its competing phases and elements may have used any of our builds. Put on one zero, their energies agreed within 0.13 meV per atom in nine of ten, but about one magnetic run in fifty ended in another state."}, "notes": ["The moments are spins alone, and a site's is that within a sphere whose radius is about 0.4 of its atom's shortest bond.", "r²SCAN puts the magnetic metals Cr, Fe and Co too low in energy beside many of their compounds, so one that has been made can seem unstable, most of all where that element is among its competing phases.", "Plain r²SCAN's moments in the antiferromagnetic metals that we tested were about right where the measured ones are large, but 1 to 2 μB too high where those are about 2 μB or less. Plain r²SCAN also gives moments, small or large, to many metals that have no magnetic order."], "caution": "Some of these results are doubtful; see the notes after them.", "values": {"magnetic_order": "antiferromagnetic", "kind_of_order_is_decided_in_this_method": false, "net_moment_μB_per_formula_unit": 0.0, "site_moments_μB": {"V": [1.15, -1.15], "Fe": [2.08, -2.08]}, "list_of_orders": [{"order": "parallel spins (0.1 μB on V)", "energy_meV_per_magnetic_atom": 0}, {"order": "the ground state's order (spins opposed in none of the Fe–Fe pairs at 2.27 Å, 2/3 of the Fe–V pairs at 2.73 Å, none of the Fe–Fe pairs at 4.03 Å and all at 4.05 Å)", "energy_meV_per_magnetic_atom": 1.4}, {"order": "spins opposed in none of the Fe–Fe pairs at 2.27 Å, 2/3 of the Fe–V pairs at 2.73 Å, none of the Fe–Fe pairs at 4.03 Å and half at 4.05 Å (0.3 μB on only half of the V)", "energy_meV_per_magnetic_atom": 4.7}, {"order": "spins opposed in all of the Fe–Fe pairs at 2.27 Å, half of the Fe–V pairs at 2.73 Å, all of the Fe–Fe pairs at 4.03 Å and 2/3 at 4.05 Å (0.4 μB on V and 1.6 to 2.4 μB on only 2/3 of the Fe)", "energy_meV_per_magnetic_atom": 151}]}, "structure": {"cell": {"a": 4.674, "c": 7.664}, "sites": [["V", "4f", "1/3", "2/3", 0.0624], ["Fe", "6h", 0.8284, 0.6568, 0.25], ["Si", "2a", 0, 0, 0]], "relaxed_in": "r²SCAN", "starting_structure": "a calculated one from the Alexandria database"}, "ground_state": {"method": "r²SCAN", "program": "dft", "energy_above_hull_meV_per_atom": 86}, "notes_on_the_results": {"notes": ["By their coarse meshes of k-points, the list's energies can be several meV off.", "The magnetic order is undecided, since the lowest states are too close to rank with confidence. One of them has a net moment of 5.9 μB per formula unit, and the values are for another. Spins are parallel out to 2.73 Å, and opposed in all of the Fe–V pairs at 2.74 Å and in 3/4 of the V–V pairs at 2.87 Å. The spins form alternating (001) layers, 1.0 to 1.4 Å apart.", "This is the lowest state found from 21 collinear starts. The list's distances and energies, per V or Fe atom, are from rougher runs with fewer k-points, on the structure relaxed from parallel spins. With the two compared states relaxed and with the full k-points, this state lies 0.8 meV per V or Fe atom below parallel spins. The list leaves out further states, from +69 up."]}}